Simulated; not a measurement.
{"material": "Cd₀.₉₃₇₅Mg₀.₀₆₂₅S/In₀.₇₅Ga₀.₂₅P on Cd₀.₉₃₇₅Mg₀.₀₆₂₅S(110)", "family": "junctions between semiconductors of different families", "design": {"substrate": "Cd0.9375Mg0.0625S", "face": "110", "first": "Cd0.9375Mg0.0625S", "second": "In0.75Ga0.25P"}, "junction": "Cd₀.₉₃₇₅Mg₀.₀₆₂₅S/In₀.₇₅Ga₀.₂₅P on Cd₀.₉₃₇₅Mg₀.₀₆₂₅S(110)", "substrate": "Cd0.9375Mg0.0625S", "face": "110", "method": "VASP. Each layer is strained to the substrate's lattice and relaxed in r²SCAN+rVV10. Its band edges are HSE06's, plus the shift that spin–orbit coupling gives the valence edge in r²SCAN. A superlattice of the two, relaxed in r²SCAN, lines them up. An alloy's conduction edge is the centre of its lowest unfolded valley. Its valence edge comes from the centre of its cell's three top levels, split again by the standard three-band formula, with its parents' calculated splitting under this strain and the cell's own strength of spin–orbit coupling.", "check_against_measurements": {"summary": "Against 14 measured junctions between families, the barrier for holes missed by 0.38 eV on average and by up to 0.75. Ten have germanium or its tin alloy as one side, six of them from one laboratory, and all ten steps came out too large in size. Only two join a III–V to a II–VI, and both came out about 0.2 eV too small. The other two, with silicon and copper chloride, came out 0.6 eV too small, and silicon-rich layers were left out of these rules after that was seen. Ten were measured on (001), where the offset depends on the interface's make-up, and all were calculated on (110). Barriers for electrons missed by 0.34 on average, their changes were no better than predicting none, and the gaps weren't scored.", "properties": {"barrier for holes": {"bar": "missed, with values 0.38 eV off on average against a bar of 0.34, though its error in a change is 0.17 where predicting no change has 0.49", "least_change_taken_as_resolved": "0.65 eV"}}, "failed": {"barrier for electrons": "an error in a change of 0.34 eV, against a bar of 0.17 and 0.33 for predicting no change"}}, "limits": "The atoms are at rest and the interfaces abrupt. Each layer is taken as coherent and uniform, whether or not it could be grown so. This method's gaps are mostly too small, by up to about 0.3 eV in cubic III–V compounds, 0.5 in cubic II–VI ones and 0.9 in ZnO, so it can close a narrow gap that is really open. Real interfaces between families mix and dope each other, which is left out. Against the centre of the top levels in cells of 256 atoms, in r²SCAN without spin–orbit coupling, an alloy's valence edge was mostly within 0.04 eV, but up to 0.12 too low in alloys of very unlike anions, whose highest, partly localised level lay up to 0.18 above it. The small cell also mixes the valleys, so the conduction edge can lie 0.3 eV above the cell's lowest level, and is then uncertain by about 0.1.", "definition": "A barrier is the step in energy that a carrier meets in passing from the first layer into the second, as the mean of the superlattice's two interfaces. For electrons it is the second layer's conduction edge less the first's, and for holes the first layer's valence edge less the second's.", "barriers_eV": {"HSE06": {"electrons": 0.183, "holes": -1.052}, "HSE06 with spin–orbit coupling": {"electrons": 0.183, "holes": -1.047}}, "alignment_as_calculated": "of type II, with electrons in the first layer and holes in the second, whose edges lie 1.18 eV apart, though its smaller barrier is near enough to zero for the method's error to change the type", "first_layer": {"material": "Cd0.9375Mg0.0625S", "cell": "one special quasirandom structure of 32 atoms", "unstrained_a_by_Vegards_law_A": 5.849, "mean_strain_in_plane_percent": 0.0, "strain_along_growth_axis_percent": -0.01, "mean_tensile_stress_in_plane_GPa": 0.0, "mean_bond_lengths_A": {"Cd–S": 2.538, "Mg–S": 2.453}, "band_gap_eV": {"HSE06": 2.245, "HSE06 with spin–orbit coupling": 2.231}, "HSE06_valleys_above_conduction_edge_eV": {"Γ": [0.0], "L": [1.91, 1.91, 1.91, 1.91], "X": [2.24, 2.24, 2.23], "Δ": [2.35, 2.35, 2.34]}, "splitting_of_top_two_valence_bands_from_its_parents_under_this_strain_eV": 0.0, "small_cells_own_highest_level_above_the_valence_edge_eV": 0.003, "structure_before_relaxing": {"cell_A": [[8.272, 0.0, 0.0], [0.0, 11.698, 0.0], [0.0, 0.0, 8.272]], "symbols": ["Cd", "S", "Cd", "S", "Cd", "S", "Cd", "S", "Cd", "S", "Cd", "S", "Cd", "S", "Cd", "S", "Cd", "S", "Cd", "S", "Cd", "S", "Cd", "S", "Cd", "S", "Cd", "S", "Cd", "S", "Mg", "S"], "positions_A": [[0.0, 0.0, 1.034], [0.0, 1.462, 3.102], [2.068, 2.924, 3.102], [2.068, 4.387, 1.034], [0.0, 0.0, 5.17], [0.0, 1.462, 7.238], [2.068, 2.924, 7.238], [2.068, 4.387, 5.17], [0.0, 5.849, 1.034], [0.0, 7.311, 3.102], [2.068, 8.774, 3.102], [2.068, 10.236, 1.034], [0.0, 5.849, 5.17], [0.0, 7.311, 7.238], [2.068, 8.774, 7.238], [2.068, 10.236, 5.17], [4.136, 0.0, 1.034], [4.136, 1.462, 3.102], [6.204, 2.924, 3.102], [6.204, 4.387, 1.034], [4.136, 0.0, 5.17], [4.136, 1.462, 7.238], [6.204, 2.924, 7.238], [6.204, 4.387, 5.17], [4.136, 5.849, 1.034], [4.136, 7.311, 3.102], [6.204, 8.774, 3.102], [6.204, 10.236, 1.034], [4.136, 5.849, 5.17], [4.136, 7.311, 7.238], [6.204, 8.774, 7.238], [6.204, 10.236, 5.17]]}, "structure_after_relaxing": {"cell_A": [[8.272, 0.0, 0.0], [0.0, 11.698, 0.0], [0.0, 0.0, 8.271]], "symbols": ["Cd", "S", "Cd", "S", "Cd", "S", "Cd", "S", "Cd", "S", "Cd", "S", "Cd", "S", "Cd", "S", "Cd", "S", "Cd", "S", "Cd", "S", "Cd", "S", "Cd", "S", "Cd", "S", "Cd", "S", "Mg", "S"], "positions_A": [[-0.015, -0.018, 1.028], [-0.003, 1.447, 3.102], [2.068, 2.924, 3.102], [2.068, 4.402, 1.03], [-0.015, -0.018, 5.175], [-0.0, 1.459, 7.237], [2.068, 2.926, 7.237], [2.068, 4.402, 5.173], [-0.006, 5.867, 1.019], [-0.002, 7.313, 3.102], [2.068, 8.773, 3.102], [2.068, 10.234, 1.032], [-0.006, 5.867, 5.185], [-0.059, 7.366, 7.237], [2.068, 8.761, 7.237], [2.068, 10.234, 5.171], [4.151, -0.018, 1.028], [4.139, 1.447, 3.102], [6.204, 2.923, 3.102], [6.204, 4.39, 1.033], [4.151, -0.018, 5.175], [4.136, 1.459, 7.237], [6.204, 2.924, 7.237], [6.204, 4.39, 5.17], [4.142, 5.867, 1.019], [4.138, 7.313, 3.102], [6.204, 8.786, 3.102], [6.204, 10.182, 0.975], [4.142, 5.867, 5.185], [4.195, 7.366, 7.237], [6.204, 8.774, 7.237], [6.204, 10.182, 5.228]]}}, "second_layer": {"material": "In0.75Ga0.25P", "cell": "one special quasirandom structure of 32 atoms", "unstrained_a_by_Vegards_law_A": 5.773, "mean_strain_in_plane_percent": 1.32, "strain_along_growth_axis_percent": -0.81, "mean_tensile_stress_in_plane_GPa": 2.0, "mean_bond_lengths_A": {"Ga–P": 2.408, "In–P": 2.553}, "band_gap_eV": {"HSE06": 1.375, "HSE06 with spin–orbit coupling": 1.367}, "HSE06_valleys_above_conduction_edge_eV": {"Γ": [0.0], "L": [0.6, 0.6, 0.79, 0.79], "X": [0.89, 0.88, 0.83], "Δ": [0.93, 0.92, 0.9]}, "splitting_of_top_two_valence_bands_from_its_parents_under_this_strain_eV": 0.118, "small_cells_own_highest_level_above_the_valence_edge_eV": 0.006, "structure_before_relaxing": {"cell_A": [[8.272, 0.0, 0.0], [0.0, 11.698, 0.0], [0.0, 0.0, 8.1]], "symbols": ["In", "P", "In", "P", "In", "P", "In", "P", "In", "P", "In", "P", "Ga", "P", "Ga", "P", "In", "P", "In", "P", "Ga", "P", "In", "P", "In", "P", "In", "P", "Ga", "P", "In", "P"], "positions_A": [[0.0, 0.0, 1.013], [0.0, 1.462, 3.038], [2.068, 2.924, 3.038], [2.068, 4.387, 1.013], [0.0, 0.0, 5.063], [0.0, 1.462, 7.088], [2.068, 2.924, 7.088], [2.068, 4.387, 5.063], [0.0, 5.849, 1.013], [0.0, 7.311, 3.038], [2.068, 8.774, 3.038], [2.068, 10.236, 1.013], [0.0, 5.849, 5.063], [0.0, 7.311, 7.088], [2.068, 8.774, 7.088], [2.068, 10.236, 5.063], [4.136, 0.0, 1.013], [4.136, 1.462, 3.038], [6.204, 2.924, 3.038], [6.204, 4.387, 1.013], [4.136, 0.0, 5.063], [4.136, 1.462, 7.088], [6.204, 2.924, 7.088], [6.204, 4.387, 5.063], [4.136, 5.849, 1.013], [4.136, 7.311, 3.038], [6.204, 8.774, 3.038], [6.204, 10.236, 1.013], [4.136, 5.849, 5.063], [4.136, 7.311, 7.088], [6.204, 8.774, 7.088], [6.204, 10.236, 5.063]]}, "structure_after_relaxing": {"cell_A": [[8.272, 0.0, 0.0], [0.0, 11.698, 0.0], [0.0, 0.0, 8.098]], "symbols": ["In", "P", "In", "P", "In", "P", "In", "P", "In", "P", "In", "P", "Ga", "P", "Ga", "P", "In", "P", "In", "P", "Ga", "P", "In", "P", "In", "P", "In", "P", "Ga", "P", "In", "P"], "positions_A": [[0.022, -0.047, 0.993], [0.007, 1.469, 3.045], [2.085, 2.936, 3.099], [2.078, 4.368, 1.013], [0.018, -0.037, 5.077], [-0.0, 1.497, 7.076], [2.087, 2.941, 7.026], [2.069, 4.571, 5.062], [0.019, 5.866, 0.99], [-0.0, 7.262, 3.14], [2.086, 8.735, 3.084], [2.069, 10.096, 0.908], [0.02, 5.892, 5.078], [0.101, 7.35, 6.976], [2.091, 8.743, 7.022], [2.169, 10.243, 5.151], [4.117, -0.049, 0.997], [4.121, 1.378, 3.147], [6.181, 2.944, 3.102], [6.194, 4.398, 1.007], [4.121, -0.026, 5.083], [4.134, 1.406, 6.981], [6.183, 2.946, 7.031], [6.202, 4.599, 5.081], [4.118, 5.86, 0.991], [4.135, 7.232, 3.132], [6.185, 8.736, 3.095], [6.206, 10.187, 1.014], [4.116, 5.884, 5.08], [4.039, 7.321, 6.989], [6.187, 8.736, 7.031], [6.102, 10.333, 5.064]]}}, "superlattice_before_relaxing": {"cell_A": [[8.272, 0.0, 0.0], [0.0, 11.698, 0.0], [0.0, 0.0, 32.737]], "symbols": ["Cd", "S", "Cd", "S", "Cd", "S", "Cd", "S", "Cd", "S", "Cd", "S", "Cd", "S", "Cd", "S", "Cd", "S", "Cd", "S", "Cd", "S", "Cd", "S", "Cd", "S", "Cd", "S", "Cd", "S", "Mg", "S", "Cd", "S", "Cd", "S", "Cd", "S", "Cd", "S", "Cd", "S", "Cd", "S", "Cd", "S", "Cd", "S", "Cd", "S", "Cd", "S", "Cd", "S", "Cd", "S", "Cd", "S", "Cd", "S", "Cd", "S", "Mg", "S", "In", "P", "In", "P", "In", "P", "In", "P", "In", "P", "In", "P", "Ga", "P", "Ga", "P", "In", "P", "In", "P", "Ga", "P", "In", "P", "In", "P", "In", "P", "Ga", "P", "In", "P", "In", "P", "In", "P", "In", "P", "In", "P", "In", "P", "In", "P", "Ga", "P", "Ga", "P", "In", "P", "In", "P", "Ga", "P", "In", "P", "In", "P", "In", "P", "Ga", "P", "In", "P"], "positions_A": [[8.256, 11.68, 1.028], [8.268, 1.447, 3.102], [2.068, 2.924, 3.102], [2.068, 4.402, 1.03], [8.256, 11.68, 5.175], [8.271, 1.459, 7.237], [2.068, 2.926, 7.237], [2.068, 4.402, 5.173], [8.266, 5.867, 1.019], [8.27, 7.313, 3.102], [2.068, 8.773, 3.102], [2.068, 10.234, 1.032], [8.266, 5.867, 5.185], [8.213, 7.366, 7.237], [2.068, 8.761, 7.237], [2.068, 10.234, 5.171], [4.151, 11.68, 1.028], [4.139, 1.447, 3.102], [6.204, 2.923, 3.102], [6.204, 4.39, 1.033], [4.151, 11.68, 5.175], [4.136, 1.459, 7.237], [6.204, 2.924, 7.237], [6.204, 4.39, 5.17], [4.142, 5.867, 1.019], [4.138, 7.313, 3.102], [6.204, 8.786, 3.102], [6.204, 10.182, 0.975], [4.142, 5.867, 5.185], [4.195, 7.366, 7.237], [6.204, 8.774, 7.237], [6.204, 10.182, 5.228], [8.256, 11.68, 9.299], [8.268, 1.447, 11.372], [2.068, 2.924, 11.372], [2.068, 4.402, 9.301], [8.256, 11.68, 13.446], [8.271, 1.459, 15.508], [2.068, 2.926, 15.508], [2.068, 4.402, 13.443], [8.266, 5.867, 9.289], [8.27, 7.313, 11.372], [2.068, 8.773, 11.372], [2.068, 10.234, 9.303], [8.266, 5.867, 13.455], [8.213, 7.366, 15.508], [2.068, 8.761, 15.508], [2.068, 10.234, 13.442], [4.151, 11.68, 9.299], [4.139, 1.447, 11.372], [6.204, 2.923, 11.372], [6.204, 4.39, 9.304], [4.151, 11.68, 13.446], [4.136, 1.459, 15.508], [6.204, 2.924, 15.508], [6.204, 4.39, 13.44], [4.142, 5.867, 9.289], [4.138, 7.313, 11.372], [6.204, 8.786, 11.372], [6.204, 10.182, 9.245], [4.142, 5.867, 13.455], [4.195, 7.366, 15.508], [6.204, 8.774, 15.507], [6.204, 10.182, 13.499], [0.022, 11.651, 17.535], [0.007, 1.469, 19.587], [2.085, 2.936, 19.64], [2.078, 4.368, 17.555], [0.018, 11.661, 21.619], [8.271, 1.497, 23.617], [2.087, 2.941, 23.567], [2.069, 4.571, 21.604], [0.019, 5.866, 17.531], [8.271, 7.262, 19.681], [2.086, 8.735, 19.626], [2.069, 10.096, 17.45], [0.02, 5.892, 21.619], [0.101, 7.35, 23.517], [2.091, 8.743, 23.564], [2.169, 10.243, 21.693], [4.117, 11.649, 17.538], [4.121, 1.378, 19.689], [6.181, 2.944, 19.643], [6.194, 4.398, 17.548], [4.121, 11.672, 21.624], [4.134, 1.406, 23.522], [6.183, 2.946, 23.573], [6.202, 4.599, 21.622], [4.118, 5.86, 17.532], [4.135, 7.232, 19.673], [6.185, 8.736, 19.637], [6.206, 10.187, 17.556], [4.116, 5.884, 21.621], [4.039, 7.321, 23.53], [6.187, 8.736, 23.573], [6.102, 10.333, 21.605], [0.022, 11.651, 25.632], [0.007, 1.469, 27.684], [2.085, 2.936, 27.738], [2.078, 4.368, 25.653], [0.018, 11.661, 29.716], [8.271, 1.497, 31.715], [2.087, 2.941, 31.665], [2.069, 4.571, 29.702], [0.019, 5.866, 25.629], [8.271, 7.262, 27.779], [2.086, 8.735, 27.724], [2.069, 10.096, 25.548], [0.02, 5.892, 29.717], [0.101, 7.35, 31.615], [2.091, 8.743, 31.661], [2.169, 10.243, 29.79], [4.117, 11.649, 25.636], [4.121, 1.378, 27.786], [6.181, 2.944, 27.741], [6.194, 4.398, 25.646], [4.121, 11.672, 29.722], [4.134, 1.406, 31.62], [6.183, 2.946, 31.67], [6.202, 4.599, 29.72], [4.118, 5.86, 25.63], [4.135, 7.232, 27.771], [6.185, 8.736, 27.734], [6.206, 10.187, 25.654], [4.116, 5.884, 29.719], [4.039, 7.321, 31.628], [6.187, 8.736, 31.67], [6.102, 10.333, 29.703]]}, "superlattice_after_relaxing": {"cell_A": [[8.272, 0.0, 0.0], [0.0, 11.698, 0.0], [0.0, 0.0, 32.737]], "symbols": ["Cd", "S", "Cd", "S", "Cd", "S", "Cd", "S", "Cd", "S", "Cd", "S", "Cd", "S", "Cd", "S", "Cd", "S", "Cd", "S", "Cd", "S", "Cd", "S", "Cd", "S", "Cd", "S", "Cd", "S", "Mg", "S", "Cd", "S", "Cd", "S", "Cd", "S", "Cd", "S", "Cd", "S", "Cd", "S", "Cd", "S", "Cd", "S", "Cd", "S", "Cd", "S", "Cd", "S", "Cd", "S", "Cd", "S", "Cd", "S", "Cd", "S", "Mg", "S", "In", "P", "In", "P", "In", "P", "In", "P", "In", "P", "In", "P", "Ga", "P", "Ga", "P", "In", "P", "In", "P", "Ga", "P", "In", "P", "In", "P", "In", "P", "Ga", "P", "In", "P", "In", "P", "In", "P", "In", "P", "In", "P", "In", "P", "In", "P", "Ga", "P", "Ga", "P", "In", "P", "In", "P", "Ga", "P", "In", "P", "In", "P", "In", "P", "Ga", "P", "In", "P"], "positions_A": [[8.3, 11.639, 0.949], [8.273, 1.312, 3.106], [2.069, 2.787, 3.107], [2.077, 4.326, 1.069], [8.258, 11.558, 5.179], [8.271, 1.345, 7.231], [2.068, 2.811, 7.218], [2.069, 4.287, 5.156], [8.303, 5.891, 0.879], [8.273, 7.197, 3.074], [2.066, 8.659, 3.012], [2.076, 10.045, 0.853], [8.264, 5.75, 5.156], [8.21, 7.247, 7.215], [2.067, 8.648, 7.179], [2.069, 10.109, 5.096], [4.117, 11.655, 0.881], [4.137, 1.309, 3.056], [6.206, 2.795, 3.051], [6.202, 4.377, 1.037], [4.15, 11.565, 5.146], [4.134, 1.338, 7.216], [6.201, 2.811, 7.203], [6.203, 4.263, 5.126], [4.113, 5.885, 0.924], [4.138, 7.209, 3.097], [6.209, 8.662, 3.128], [6.205, 10.14, 1.047], [4.144, 5.749, 5.167], [4.195, 7.249, 7.221], [6.202, 8.649, 7.226], [6.202, 10.068, 5.239], [8.256, 11.559, 9.287], [8.264, 1.327, 11.36], [2.067, 2.801, 11.337], [2.066, 4.289, 9.279], [8.26, 11.549, 13.425], [8.269, 1.36, 15.478], [2.062, 2.883, 15.54], [2.065, 4.274, 13.405], [8.264, 5.757, 9.278], [8.267, 7.19, 11.375], [2.066, 8.652, 11.34], [2.066, 10.107, 9.264], [8.268, 5.739, 13.462], [8.223, 7.267, 15.528], [2.061, 8.764, 15.587], [2.067, 10.102, 13.418], [4.147, 11.564, 9.287], [4.138, 1.32, 11.373], [6.199, 2.808, 11.344], [6.201, 4.274, 9.276], [4.141, 11.56, 13.458], [4.131, 1.361, 15.528], [6.203, 2.885, 15.555], [6.2, 4.268, 13.416], [4.139, 5.755, 9.278], [4.135, 7.19, 11.371], [6.2, 8.663, 11.333], [6.201, 10.064, 9.22], [4.133, 5.738, 13.454], [4.177, 7.279, 15.508], [6.203, 8.683, 15.459], [6.199, 10.064, 13.452], [-0.033, 11.696, 17.627], [-0.003, 1.606, 19.595], [2.085, 3.068, 19.628], [2.068, 4.448, 17.506], [0.019, 11.777, 21.623], [8.272, 1.609, 23.629], [2.087, 3.055, 23.583], [2.067, 4.685, 21.617], [-0.013, 5.864, 17.671], [8.264, 7.385, 19.715], [2.085, 8.852, 19.69], [2.063, 10.283, 17.6], [0.02, 6.014, 21.65], [0.104, 7.471, 23.542], [2.091, 8.863, 23.606], [2.17, 10.361, 21.748], [4.161, 11.691, 17.684], [4.128, 1.518, 19.739], [6.179, 3.073, 19.693], [6.195, 4.418, 17.546], [4.124, 11.787, 21.656], [4.137, 1.524, 23.547], [6.186, 3.059, 23.602], [6.202, 4.726, 21.664], [4.14, 5.864, 17.632], [4.137, 7.348, 19.689], [6.18, 8.871, 19.605], [6.198, 10.219, 17.46], [4.114, 6.005, 21.644], [4.038, 7.442, 23.55], [6.19, 8.855, 23.585], [6.103, 10.443, 21.606], [0.022, 11.769, 25.651], [0.009, 1.581, 27.707], [2.086, 3.049, 27.761], [2.081, 4.481, 25.673], [0.022, 11.793, 29.759], [8.275, 1.593, 31.783], [2.085, 3.004, 31.646], [2.072, 4.687, 29.732], [0.021, 5.977, 25.641], [8.273, 7.377, 27.78], [2.087, 8.851, 27.744], [2.071, 10.218, 25.581], [0.023, 6.013, 29.715], [0.11, 7.44, 31.605], [2.1, 8.784, 31.591], [2.172, 10.368, 29.805], [4.121, 11.765, 25.652], [4.126, 1.495, 27.79], [6.187, 3.057, 27.764], [6.197, 4.512, 25.673], [4.126, 11.799, 29.727], [4.137, 1.508, 31.625], [6.191, 3.007, 31.642], [6.208, 4.714, 29.748], [4.122, 5.973, 25.643], [4.14, 7.349, 27.777], [6.19, 8.858, 27.759], [6.209, 10.303, 25.672], [4.123, 6.002, 29.721], [4.038, 7.393, 31.635], [6.188, 8.775, 31.64], [6.107, 10.455, 29.744]]}, "run_times": ["r²SCAN+rVV10 relaxation of a strained layer in VASP, 2 runs (32 atoms): 1,231 to 2,069 s each on 16 vCPUs (AMD EPYC).", "r²SCAN and HSE06 levels of a strained layer in VASP, 2 runs (32 atoms): 1,890 to 1,981 s each on 16 vCPUs (Intel Xeon).", "r²SCAN levels of a strained layer, without and with spin–orbit coupling, in VASP, 2 runs (32 atoms): 958 to 1,151 s each on 16 vCPUs (AMD EPYC, Intel Xeon).", "r²SCAN relaxation of the superlattice in VASP (128 atoms): 3,468 s on 60 vCPUs (AMD EPYC)."]}